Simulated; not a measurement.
{"formula": "TaAuZn", "space_group": "P4/nmm", "property": "plasma frequency and Fermi velocity", "method": {"name": "r²SCAN", "program": "The DFT code and BoltzTraP2 26.3.1", "known_error": "In our tests on 28 metals, its plasma frequencies missed the measured ones by 13% in the median and were mostly too high, most of all in the magnets Fe and FeSn, at 1.7 and 2.6 times the measured."}, "notes": ["BoltzTraP2 interpolated the bands from 507 irreducible k-points. The sums over the Fermi surface are at 300 K, without spin–orbit coupling. The plasma frequency is Drude's, unscreened. All electrons are taken to have one mean free path λ, which isn't calculated. Correlations that make electrons heavier are left out."], "values": {"plasma_frequency_eV": 6.45, "rms_fermi_velocity_1e5_m_per_s": 8.65, "resistivity_times_mean_free_path_1e-16_ohm_m2": 10.9, "lowest_plasma_frequency_eV": 4.98, "highest_plasma_frequency_eV": 7.06, "resistivity_times_mean_free_path_along_best_axis_1e-16_ohm_m2": 8.86, "resistivity_times_mean_free_path_along_worst_axis_1e-16_ohm_m2": 20.2}, "structure": {"origin_choice": 2, "cell": {"a": 2.895, "c": 11.705}, "sites": [["Ta", "2c", 0.25, 0.25, 0.0948], ["Au", "2c", 0.25, 0.25, 0.7285], ["Zn", "2c", 0.25, 0.25, 0.4282]], "relaxed_in": "r²SCAN", "starting_structure": "a calculated one from the Alexandria database"}, "ground_state": {"method": "r²SCAN", "program": "dft", "energy_above_hull_meV_per_atom": 66, "magnetic_order": "none"}, "notes_on_the_results": {"notes": ["The plasma frequency is 7.06 eV in the ab plane and 4.98 along c, with a root mean square of 6.45. On their own k-mesh, these sums have 0.35 states per eV and atom at the Fermi level.", "The resistivity times λ is 8.86 × 10⁻¹⁶ Ω m² in the ab plane and 20.2 along c, with a harmonic mean of 10.9."]}, "run_times": {"this_property": ["r²SCAN single point with band energies, 4 runs (6 atoms, 484 k-points): from 12 s (bands at 84 k-points) to 22 s (bands at 320 k-points) on 4 vCPUs (AMD EPYC), summing to 74 s.", "r²SCAN single point with band energies (6 atoms, 484 k-points, bands at 507 k-points): 10 s on 16 vCPUs (AMD EPYC).", "BoltzTraP2, band interpolation and Boltzmann transport, 3 runs (6 atoms): from 11 s (4 bands, 84 irreducible k-points) to 20 s (6 bands, 507 irreducible k-points) on 4 vCPUs (Intel Xeon), summing to 47 s.", "Together these used 11 vCPU-minutes."]}}